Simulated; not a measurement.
{"formula": "WPdPt4", "space_group": "Pmmm", "property": "relaxed structure and formation energy", "method": {"name": "r²SCAN", "program": "our DFT code", "known_error": "On alloys and other crystals with few anions or none in our tests, it missed measured formation enthalpies by 0.05 eV per atom and volumes by 1.5% on average. Its competing phases and elements may have used any of our builds. Put on one zero, their energies agreed within 0.13 meV per atom in nine of ten, but about one magnetic run in fifty ended in another state."}, "notes": ["A learned potential took the relaxation's first steps, and DFT finished it. No distortion of lower symmetry was looked for, except any that an order of spins or orbitals brings, so the crystal may be unstable against one.", "The values with spin–orbit coupling rest on a further run, with no atom moved. All the others leave it out. In our tests on six compounds, our DFT code and VASP differed by 0.01 eV per atom on average in the coupling's effect on the formation energy.", "The hull is built from a list of measured and predicted phases of these elements, in the same method. Most of those were relaxed by a learned potential and then loosely by DFT, which in a few left the potential's cell as it was.", "In our tests the cohesive energies of 22 transition metals missed by 0.4 eV per atom on average, and a compound carries its elements' errors in proportion.", "The states at the Fermi level are averaged over about 0.1 eV.", "A label such as Pt1 counts that element's sites, in the structure's order.", "The formation energy is relative to bcc W, fcc Pd (ferromagnetic in r²SCAN, unlike the real metal; the moments lower that metal by about 10 meV per Pd atom) and fcc Pt.", "Our list of phases has no other structure of this formula, so none was compared."], "structure": {"cell": {"a": 2.762, "b": 3.982, "c": 8.292}, "sites": [["W", "1a", 0, 0, 0], ["Pd", "1h", 0.5, 0.5, 0.5], ["Pt", "2q", 0, 0, 0.3276], ["Pt", "2t", 0.5, 0.5, 0.1616]], "relaxed_in": "r²SCAN", "before_relaxation": {"source": "a calculated one from the Alexandria database", "space_group": "Pmmm", "cell": {"a": 2.783, "b": 4.001, "c": 8.378}, "sites": [["W", "1a", 0, 0, 0], ["Pd", "1h", 0.5, 0.5, 0.5], ["Pt", "2q", 0, 0, 0.3279], ["Pt", "2t", 0.5, 0.5, 0.1614]]}}, "values": {"formation_energy_eV_per_atom": -0.214, "energy_above_hull_meV_per_atom": 26, "cohesive_energy_eV_per_atom": 6.01, "band_gap_eV": 0.0, "states_at_fermi_level_per_eV_per_atom": 0.72, "unenhanced_sommerfeld_coefficient_mJ_per_K2_per_mol_of_atoms": 1.69, "density_g_per_cm3": 19.49, "volume_Å3_per_atom": 15.2, "magnetic_order": "none", "formation_energy_with_spin_orbit_eV_per_atom": -0.195, "band_gap_with_spin_orbit_eV": 0.0, "states_at_fermi_level_with_spin_orbit_per_eV_per_atom": 0.72, "dimensions_of_bonding": 3, "is_polar": false, "nearest_neighbours_Å": {"Pt–Pt": 2.68, "W–Pt": 2.72, "Pd–Pd": 2.76}, "neighbours": {"W": "10 Pt (2 at 2.72 and 8 at 2.77 Å) and 2 W at 2.76 Å [cuboctahedron]", "Pd": "2 Pd at 2.76 Å and 10 Pt at 2.81 Å [cuboctahedron]", "Pt1": "1 W at 2.72 Å, 7 Pt (2 at 2.76, 4 at 2.79 and 1 at 2.86 Å) and 4 Pd at 2.81 Å [cuboctahedron]", "Pt2": "7 Pt (1 at 2.68, 2 at 2.76 and 4 at 2.79 Å), 4 W at 2.77 Å and 1 Pd at 2.81 Å [cuboctahedron]"}, "lowest_mixture_of_other_formulas": [{"formula": "WPt4", "space_group": "I4/m", "share_of_atoms": 0.625, "formation_energy_eV_per_atom": -0.276, "structure_is_by_analogy": true}, {"formula": "WPd4Pt4", "space_group": "I4/mmm", "share_of_atoms": 0.375, "formation_energy_eV_per_atom": -0.179, "structure_is_from": "Alexandria"}], "energy_above_that_mixture_meV_per_atom": 26}, "notes_on_the_results": {"notes": ["No lower state came from starting with parallel or opposed spins."]}, "run_times": {"relaxation_and_ground_state": ["The learned potential PET-MAD, first guess at the structure, which DFT may not use (6 atoms): 17 s on 4 vCPUs (AMD EPYC).", "Our DFT code, r²SCAN single point, 13 runs: from 8 s (6 atoms, 400 k-points, light settings) to 55 s (12 atoms, 189 k-points, spin-polarised, light settings) on 4 vCPUs (Intel Xeon), summing to 5.3 min.", "Our DFT code, r²SCAN relaxation (6 atoms, 420 k-points, 5 steps): 25 s on 4 vCPUs (Intel Xeon).", "Our DFT code, r²SCAN relaxation (6 atoms, 936 k-points, 3 steps): 11 s on 16 vCPUs (Intel Xeon).", "Our DFT code, r²SCAN single point with band energies (6 atoms, 480 k-points, bands at 408 k-points): 11 s on 16 vCPUs (Intel Xeon).", "Our DFT code, r²SCAN single point with density of states (6 atoms, 216 k-points, 1,728-point k-mesh for the density of states): 31 s on 4 vCPUs (Intel Xeon).", "Our DFT code, r²SCAN+SOC single point with density of states (6 atoms, 216 k-points, 1,728-point k-mesh for the density of states): 31 s on 16 vCPUs (Intel Xeon).", "Together these used 40 vCPU-minutes."]}}